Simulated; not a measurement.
{"formula": "Zr2NiPtSn2", "space_group": "Pm", "property": "band gap", "method": {"name": "HSE06, without phonons or spin–orbit coupling, but for the values that name the coupling", "program": "dft", "known_error": "In our tests on eight compounds of Cr, Fe, Co or Ni without moments, HSE06's gap was always wider than the measured one, by 0.5 to 2.3 eV, about as much as it lay above plain r²SCAN's."}, "notes": ["The change that spin–orbit coupling makes to the gap is from HSE06 made self-consistent with it.", "HSE06's band edges weren't searched for again with the coupling, so its gap with that may really be narrower.", "Coordinates of k are in the reciprocal axes of the conventional cell."], "caution": "The crystal's structure or ground state is in some doubt; see the notes after the results.", "values": {"band_gap_eV": 0.62, "gap_type": "indirect", "valence_top_at": "Γ", "conduction_bottom_at": "zone-boundary point k = (0.5, 0.5, −0.5)", "least_direct_gap_eV": 0.8, "least_direct_gap_at": "Γ", "band_gap_with_spin_orbit_eV": 0.53, "least_direct_gap_with_spin_orbit_eV": 0.71}, "structure": {"cell": {"a": 7.669, "b": 4.42, "c": 14.658, "beta": 99.88}, "sites": [["Zr", "1a", 0, 0, 0], ["Zr", "1a", 0.2429, 0, 0.7506], ["Zr", "1a", 0.492, 0, 0.5022], ["Zr", "1a", 0.7466, 0, 0.2437], ["Zr", "1b", 0.0049, 0.5, 0.5034], ["Zr", "1b", 0.2458, 0.5, 0.2438], ["Zr", "1b", 0.5006, 0.5, 0.0035], ["Zr", "1b", 0.7575, 0.5, 0.755], ["Ni", "1a", 0.1857, 0, 0.5648], ["Ni", "1a", 0.687, 0, 0.0615], ["Ni", "1a", 0.939, 0, 0.8153], ["Ni", "1b", 0.1859, 0.5, 0.061], ["Pt", "1a", 0.4339, 0, 0.3102], ["Pt", "1b", 0.437, 0.5, 0.8147], ["Pt", "1b", 0.6868, 0.5, 0.5653], ["Pt", "1b", 0.9359, 0.5, 0.3106], ["Sn", "1a", 0.1235, 0, 0.3798], ["Sn", "1a", 0.3708, 0, 0.1183], ["Sn", "1a", 0.6337, 0, 0.8793], ["Sn", "1a", 0.8821, 0, 0.6299], ["Sn", "1b", 0.1192, 0.5, 0.8786], ["Sn", "1b", 0.3659, 0.5, 0.6251], ["Sn", "1b", 0.6239, 0.5, 0.3754], ["Sn", "1b", 0.8729, 0.5, 0.1182]], "relaxed_in": "r²SCAN", "starting_structure": "a calculated one from the Open Quantum Materials Database"}, "ground_state": {"method": "r²SCAN", "program": "dft", "energy_above_hull_meV_per_atom": 16, "band_gap_eV": 0.55, "band_gap_with_spin_orbit_eV": 0.44, "magnetic_order": "none"}, "notes_on_the_results": {"notes": ["The remaining notes are on the crystal's structure and ground state.", "The ground state's band edges weren't searched for again with spin–orbit coupling, so its gap with that may be too wide."]}, "run_times": {"this_property": ["HSE06 single point with band energies (24 atoms, 32 k-points, bands at 3 k-points): 63 s on 32 vCPUs (AMD EPYC).", "HSE06 single point with band energies (24 atoms, 8 k-points, bands at 1 k-point): 41 s on 16 vCPUs (AMD EPYC).", "HSE06+SOC single point with band energies (24 atoms, 8 k-points, bands at 1 k-point): 3.1 min on 32 vCPUs (AMD EPYC).", "Together these used 2.4 vCPU-hours."]}}